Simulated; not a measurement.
{"property": "adsorption energy", "adsorbate": "HI", "adsorbate_name": "hydrogen iodide", "adsorbate_formula": "HI", "surface": "α-quartz SiO₂(0001) with 9.7 geminal silanols per nm²", "series": ["Adsorption of the hydrogen halides on α-quartz SiO₂(0001) with 9.7 geminal silanols per nm², changing the halogen", "Adsorption of HI on hydroxylated SiO₂, changing its form and face"], "definition": "The energy of the slab with one adsorbate, less those of the relaxed clean slab and the free adsorbate, so that a negative one means binding. It has no zero-point, thermal or spin–orbit term.", "method": "Plane-wave PAW DFT, with a dipole correction and Gaussian smearing of 0.01 eV, extrapolated to none. r²SCAN+rVV10 relaxed the slabs at a cutoff of 570 eV with the Γ point. rev-vdW-DF2, RPBE-D3, HSE06-D3 and ωB97M-V are self-consistent single points on those structures, at 510 eV (570 for ωB97M-V). D3 is the dftd3 library's, with zero damping for RPBE and Becke–Johnson damping for HSE06. The free adsorbate is in a box, at Γ. The DFT code's cutoffs are the middle of a smooth edge, and its single points have its search for lower electronic states. The slab's runs have no spin, and that with the adsorbate was tested for a magnetic state.", "slab": "The slab was cut from the bulk crystal, with five planes of Si. Its lowest layers are held at the bulk's places, and their cut bonds are capped with OH. Its top was annealed with the learned potential PET-MAD-S 1.6, and r²SCAN+rVV10 then chose among several forms. Its cell has 35 Si, 84 O and 28 H, and one adsorbate on one side, which is 0.70 per nm².", "search": "The learned potential PET-MAD with D3 proposed poses from 80 starts and 24 further moves. DFT took a few steps in 10 trials, and went on to relax 4. The search was for the whole molecule, and didn't look for its reactions, whose products may lie much lower. Starts were put in contact, so a barrier may lie between the gas and a structure here.", "known_errors": "Against 14 measured energies of small molecules on hydroxylated silica, r²SCAN+rVV10 failed our check. It missed them by 0.51 eV on average (95% of their mean), mostly binding too strongly, and changes between like cases by 0.30 eV (326%). The other methods' errors in the energies were 83% in rev-vdW-DF2, 78% in RPBE-D3, 101% in HSE06-D3 and 93% in ωB97M-V. All but one of those cases set a powder against the best site of a small patch of glass, which has deep hollows and strained Si. They leave out additions across a Si–O bond, by a rule made after the first results. On quartz, the one crystal, r²SCAN+rVV10's error was 5%. None of those adsorbates had I. In 76 adsorptions of molecules on silicon and, less often, its oxide and nitride, mostly weak ones, the mean differences from our values corrected to CCSD(T) were 8% (0.05 eV) for r²SCAN+rVV10, 10% for rev-vdW-DF2, 12% for ωB97M-V, 15% for RPBE-D3 and 17% for HSE06-D3. In 70 random cases, two searches that were at least as thorough as this one differed by over 0.05 eV in five (by up to 1.2 eV, or about 50%), and in a sixth only one of them found a minimum with the molecule whole. So a lower structure is missed in a few per cent or more. In 25 cases, 1.3 to 2 times the area moved the energy by 0.02 eV on average (1%), and 0.19 at most. In 27 cases on nine crystalline faces, a slab half as thick again moved it by 0.01 eV on average (1%) and 0.08 at most, but on rutile TiO₂(110) the thickness moved it by up to 0.3 eV (12%).", "adsorption_energy_eV": {"r²SCAN+rVV10": -0.25, "rev-vdW-DF2": -0.2, "RPBE-D3": -0.21, "HSE06-D3": -0.28, "ωB97M-V": -0.25}, "agreement": "The 5 functionals agree on the sign. They span 0.08 eV, or 32% of r²SCAN+rVV10's value.", "in_r²SCAN+rVV10": {"geometry": {"about": "A bond here is a distance within 0.4 Å of the sum of two covalent radii, or 0.3 Å with H.", "binding": "No atom of it is within bonding distance of the surface. It donates 1 hydrogen bond.", "hydrogen_bonds_ang": [{"adsorbate I–H···O": 2.22}], "height_of_its_lowest_I_over_the_outermost_O_ang": 2.63, "its_most_changed_bonds_free_and_adsorbed_ang": {"I–H": [[1.612, 1.62]]}, "largest_move_in_the_slab_but_for_H_ang": {"O": 0.06}, "shortest_distance_to_its_periodic_images_ang": 11.47}, "parts_of_the_energy_eV": {"straining_the_slab": 0.02, "straining_the_adsorbate": 0.0, "joining_the_two_in_those_shapes": -0.27}, "rVV10's_term_within_the_whole_eV": -0.14, "bader_charges_e": {"net_on_the_adsorbate's_atoms": 0.02, "at_its_closest_bonds_before_and_after": {"adsorbate H": [-0.06, -0.01], "surface O (which had bonds to 1 H and 1 Si)": [-1.47, -1.47]}}, "dipole_of_the_free_adsorbate_debye": 0.48, "shift_of_the_vacuum_level_on_adsorption_eV": 0.03, "vibrations": {"about": "Harmonic and unscaled. The slab is fixed. Modes against the surface are rough, and those under 100 cm⁻¹ aren't listed.", "free_per_cm": [2319], "adsorbed_per_cm": [2250, 258, 210], "change_of_zero_point_energy_on_adsorption_eV": 0.03}, "other_relaxed_structures": [{"binding": "No atom of it is within bonding distance of the surface, and it has no ordinary hydrogen bond.", "energy_from_the_same_zero_eV": -0.25}], "structure": {"about": "In Å, from the slab's nearest atom, with z along the outward normal.", "cell_ang": [[12.878, 0.0, 0.0], [-6.439, 11.153, 0.0], [0.0, 0.0, 26.0]], "adsorbate": ["I 2.64 0.58 2.51", "H 1.20 0.21 1.86"], "nearest_atoms_of_the_slab": ["O 0.00 0.00 0.00", "H 0.32 1.81 -0.13", "H -0.96 -0.19 -0.04", "Si 0.95 -0.87 -1.02", "O 1.68 -2.12 -0.31", "O 0.75 2.67 -0.30", "H 2.82 3.02 0.10", "O 2.19 0.05 -1.49", "H 4.99 0.23 -0.08", "H 3.72 -1.73 0.05", "H 1.27 -2.99 -0.12", "O 3.76 3.26 0.01", "O 4.67 -1.54 0.01"]}}, "orbital_levels_from_the_vacuum_eV": {"about": "A thin slab's edges differ from a thick crystal's, and may be those of either face. An empty level within 1.2 eV of the vacuum is left out.", "r²SCAN+rVV10": {"clean_slab_over_the_whole_zone": {"highest_filled": -8.37, "lowest_empty": -1.91}, "free_adsorbate": {"highest_filled": -7.08, "lowest_empty": -1.46}, "with_the_adsorbate_on_the_mesh": {"highest_filled": -7.14, "lowest_empty": -1.94, "shares_of_those_on_the_adsorbate": [0.94, 0.02]}}, "HSE06": {"clean_slab_over_the_whole_zone": {"highest_filled": -9.29, "lowest_empty": -1.64}, "free_adsorbate": {"highest_filled": -7.58, "lowest_empty": -1.39}, "with_the_adsorbate_on_the_mesh": {"highest_filled": -7.61, "lowest_empty": -1.68, "shares_of_those_on_the_adsorbate": [0.95, 0.04]}}}, "runs_below": "They are those on the slab with its adsorbate, and any that ran out of memory. The references' had like inputs, and are left out with their warnings. The first steps were stopped after six on purpose, which the DFT code can call a failure.", "run_times": ["search for poses with the learned potential PET-MAD-S 1.6.0 and D3 (149 atoms): 879 s on 16 vCPUs (Intel Xeon).", "r²SCAN+rVV10 first steps from several poses in the DFT code, 3 runs (149 atoms): 171 to 376 s each on 8 vCPUs (AMD EPYC, Intel Xeon).", "r²SCAN+rVV10 relaxation, 3 runs (149 atoms): 50 to 92 s each on 8 vCPUs (AMD EPYC).", "r²SCAN+rVV10 forces at displaced structures, for vibrations, in the DFT code (149 atoms): 233 s on 8 vCPUs (AMD EPYC).", "r²SCAN+rVV10 single point, 2 runs (149 atoms): 83 to 132 s each on 8 vCPUs (AMD EPYC).", "rev-vdW-DF2 and RPBE single points (149 atoms): 28 s on 8 vCPUs (AMD EPYC).", "HSE06 single point (149 atoms): 818 s on 8 vCPUs (Intel Xeon).", "ωB97M-V single point (149 atoms): 760 s on 8 vCPUs (AMD EPYC)."]}